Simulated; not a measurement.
{"formula": "Ba2Fe2Ti4O13", "space_group": "C2/m", "property": "effective masses", "method": {"name": "r²SCAN+U without spin–orbit coupling or phonons, as the bare bands' conductivity masses, averaged over each edge's carriers at 300 K", "program": "The DFT code and BoltzTraP2 26.3.1"}, "notes": ["A carrier's mass is the harmonic mean over directions.", "The distance to the next band is the least at one k-point, among the states within 0.1 eV of the edge.", "The masses are averaged over magnetic domains.", "The moments are held in their order, which a real crystal may have lost at 300 K. Another order, even of nearly the same energy, can halve or double a heavy mass.", "Values are capped at 50 mₑ. A heavier mass is only rough, and the interpolation's noise can make it far too light.", "These masses can depend strongly on the U, and with the same U two codes differed by a quarter in one of our tests. Real carriers in such a crystal may hop as small polarons, which are left out.", "The remaining notes are on the crystal's structure and ground state.", "In our tests on oxides, the gap in r²SCAN with a U missed measured ones by 0.5 eV on average, and was about as often too wide as too narrow.", "r²SCAN+U can choose the wrong magnetic order, or give one to a crystal that really has none."], "caution": "Some of these results are doubtful; see the notes after them.", "structure": {"cell": {"a": 15.257, "b": 3.893, "c": 9.161, "beta": 98.69}, "sites": [["Ba", "4i", 0.4499, 0, 0.2314], ["Fe", "4i", 0.2408, 0, 0.7673], ["Ti", "4i", 0.1212, 0, 0.0898], ["Ti", "4i", 0.168, 0, 0.4378], ["O", "2a", 0, 0, 0], ["O", "4i", 0.0708, 0, 0.299], ["O", "4i", 0.1286, 0, 0.6148], ["O", "4i", 0.1642, 0, 0.9151], ["O", "4i", 0.2354, 0, 0.2404], ["O", "4i", 0.2992, 0, 0.569], ["O", "4i", 0.3683, 0, 0.8874]], "relaxed_in": "r²SCAN+U (U = 2.5 eV on Fe and 1.4 eV on Ti)", "starting_structure": "a calculated one from the Alexandria database"}, "values": {"electron_mass_mₑ": 22, "electron_masses_by_direction_mₑ": {"along b": 10, "at 2° from the normal to the bc plane": 39, "at 2° from c": "over 50"}, "electron_density_of_states_mass_mₑ": 14, "effective_density_of_conduction_states_at_300_K_per_cm3": 1.3e+21, "distance_to_the_next_conduction_band_of_its_spin_eV": 0.0, "hole_mass_mₑ": 5.1, "hole_masses_by_direction_mₑ": {"at 3° from the normal to the ab plane": 2.0, "at 3° from a": 16, "along b": 36}, "hole_density_of_states_mass_mₑ": 8.7, "effective_density_of_valence_states_at_300_K_per_cm3": 6.4e+20, "distance_to_the_next_valence_band_of_its_spin_eV": 0.0}, "ground_state": {"method": "r²SCAN+U", "program": "dft", "energy_above_hull_meV_per_atom": 7, "magnetic_order": "antiferromagnetic"}, "notes_on_the_results": {"notes": ["Electrons: 10.4 mₑ along b, 38.6 at 2° from the normal to the bc plane and 69 at 2° from c, with a harmonic mean of 21.9. Their density-of-states mass, with all bands and valleys, is 14.2 mₑ. At the edge's own wavevector, the next band of its spin lies 0.06 eV higher. Among the states within 0.1 eV of the edge, that vertical distance falls to zero.", "The magnetic cell is twice as large as the crystal's primitive cell. That folds the bands, so the next band can be the same one, brought from another wavevector."], "on_the_method": {"known_error": "We have no test on magnets or on bands as narrow as its electrons' and holes', whose masses depend strongly on the functional and the U, and whose real carriers often hop as small polarons."}}, "run_times": {"this_property": ["r²SCAN+U single point with band energies, 10 runs (42 atoms, 72 k-points, spin-polarised): from 39 s (bands at 1 k-point) to 3.2 min (bands at 160 k-points) on 16 vCPUs (AMD EPYC), summing to 21 min.", "BoltzTraP2, band interpolation and Boltzmann transport (42 atoms, 26 bands, 587 irreducible k-points): 13 s on 4 vCPUs (AMD EPYC).", "Together these used 5.7 vCPU-hours."]}}